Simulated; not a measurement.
{"formula": "La2Pd4Sn3", "space_group": "Cmce", "property": "optical response and colour of a metal", "method": {"name": "r²SCAN", "program": "dft", "known_error": "In our tests on 21 metals, its reflectance near 633 nm missed the measured one by 4 percentage points in the median, but by 19 to 28 in copper, TiN and AuAl₂, and in an earlier test by 38 in VN."}, "notes": ["The spectrum is that of independent particles, without local fields or spin–orbit coupling. The free electrons' damping isn't calculated, but taken as 0.1 eV. The transitions between bands are smeared by 0.1 eV, and their lifetimes, which would smooth peaks and dips, are left out.", "A reflectance is a flat surface's at normal incidence, and the colour is that of its mirror reflection in daylight. They and ε are means over polarisations. The film is free-standing and has that mean ε, and the sunlight is AM1.5G. The sphere is far smaller than the wavelength, and a value for a range is a mean over photon energy.", "r²SCAN misplaces the f levels of La, so the transitions from or to them are unreliable.", "The lowest plasmon is taken as the first energy at which ε₁ rises through zero with an ε₂ under 2, or under 5 if that zero is sharp. The strongest peak of energy loss can lie far higher. Over 8 eV ε₁ often grazes zero, so the plasmon can be many eV wide, and another zero could have counted. Its energy hasn't been tested against measurement."], "structure": {"cell": {"a": 6.386, "b": 16.592, "c": 7.394}, "sites": [["La", "8f", 0, 0.1056, 0.421], ["Pd", "8e", 0.25, 0.4293, 0.25], ["Pd", "8f", 0, 0.1694, 0.0127], ["Sn", "4a", 0, 0, 0], ["Sn", "8e", 0.25, 0.2614, 0.25]], "relaxed_in": "r²SCAN", "starting_structure": "a calculated one from the Alexandria database"}, "values": {"unscreened_plasma_energy_of_free_electrons_eV": 2.86, "least_unscreened_plasma_energy_over_polarisations_eV": 2.31, "polarisation_of_plasmon_and_onset": "along a", "lowest_plasmon_eV": 12.2, "interband_onset_eV": null, "reflectance_percent": {"450 nm": 45, "550 nm": 50, "633 nm": 53, "650 nm": 55}, "permittivity_at_633_nm": {"ε1": -2.7, "ε2": 16}, "interband_ε2": {"0.5 eV": 66, "0.75 eV": 48, "1 eV": 39, "1.25 eV": 30, "1.5 eV": 23, "2 eV": 15, "3 eV": 10, "5 eV": 9.0}, "plasmonic_quality_−ε1/ε2_at_633_nm": 0.17, "colour_CIELAB": {"L*": 76, "a*": 1, "b*": 6, "C*": 6}, "sunlight_absorbed_by_an_opaque_piece_percent": 43, "daylight_through_a_10_nm_film_percent": 31, "width_of_hyperbolic_range_eV": 0.0, "absorption_of_a_small_sphere_in_water_um2_per_um3": {"400 to 700 nm": 19, "700 to 1350 nm": 5.5}, "mean_interband_ε2_from_800_to_2500_nm": 39}, "ground_state": {"method": "r²SCAN", "program": "dft", "energy_above_hull_meV_per_atom": 42, "magnetic_order": "none"}, "notes_on_the_results": {"notes": ["The free electrons' plasma energy is 2.86 eV (3.3 along a, 2.3 along b and 2.9 along c). The plasmon is given for light polarised along a, where the crystal conducts best. That polarisation's ε₁ first rises through zero at 2.97 eV, but with an ε₂ of 9.5 that is too damped to count as a plasmon. The lowest zero that is sharp, or has little loss, is the plasmon at 12.20 eV.", "For light polarised along a, the ε₂ of the transitions between bands is already over 1 at 0.3 eV, the lowest energy that is looked at, so no onset is given. A clear window, in which it stays under 1 just above the plasmon, is looked for only where the plasmon lies under 5 eV.", "At 633 nm, depending on the polarisation, it reflects 52% along a, 51% along b and 56% along c, a contrast of 5 points.", "The absorption of a small sphere of it in water has no strong, clear peak between 0.5 and 5 eV, but rises to 56 μm² per μm³ by 5 eV. The sphere's plasmon needs ε₁ near −3.5 and a small ε₂.", "From 2.11 eV to 2.97 eV, ε₁ is negative for one polarisation and positive for another, and that is the widest of several such stretches. But to count as hyperbolic it has to be larger in size than ε₂ in both, and no such range is 0.05 eV wide. Within that stretch it comes nearest at 2.48 eV, where ε is −2.0 + 12i along a, 1.8 + 13i along b and −0.07 + 12i along c."]}, "run_times": {"this_property": ["r²SCAN single point with independent-particle optics (18 atoms, 160 k-points, 80-point k-mesh for the optics, 337 bands, k·p interpolation between the k-points): 4.9 min on 16 vCPUs (Intel Xeon)."]}}